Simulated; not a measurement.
{"formula": "PdV2Te6", "space_group": "C2/m", "property": "relaxed structure and formation energy", "method": {"name": "r²SCAN+rVV10", "program": "dft", "known_error": "On layered crystals in our tests, it missed measured formation enthalpies by 0.08 eV per atom and volumes by 1.9% on average. Its competing phases and elements may have used any of our builds. Put on one zero, their energies agreed within 0.13 meV per atom in nine of ten, but about one magnetic run in fifty ended in another state."}, "notes": ["A learned potential took the relaxation's first steps, and DFT finished it. No distortion of lower symmetry was looked for, except any that an order of spins or orbitals brings, so the crystal may be unstable against one.", "The values with spin–orbit coupling rest on a further run, with no atom moved and the spins started along c. All the others leave it out.", "The hull is built from a list of measured and predicted phases of these elements, in the same method. Most of those were relaxed by a learned potential and then loosely by DFT, which in a few left the potential's cell as it was.", "In our tests the cohesive energies of 22 transition metals missed by 0.4 eV per atom on average, and a compound carries its elements' errors in proportion.", "The states at the Fermi level are averaged over about 0.1 eV.", "A label such as Te1 counts that element's sites, in the structure's order.", "The formation energy is relative to fcc Pd (ferromagnetic in r²SCAN+rVV10, unlike the real metal; the moments lower that metal by about 10 meV per Pd atom), bcc V and trigonal Te.", "Our list of phases has no other structure of this formula, so none was compared.", "r²SCAN+rVV10 can give a metal moments that are too large, or that the real one lacks, and can choose the wrong order."], "values": {"formation_energy_eV_per_atom": -0.411, "energy_above_hull_meV_per_atom": 70, "cohesive_energy_eV_per_atom": 3.67, "band_gap_eV": 0.0, "states_at_fermi_level_per_eV_per_atom": 0.63, "unenhanced_sommerfeld_coefficient_mJ_per_K2_per_mol_of_atoms": 1.49, "density_g_per_cm3": 6.92, "volume_Å3_per_atom": 25.96, "magnetic_order": "antiferromagnetic", "kind_of_order_is_decided_in_this_method": true, "net_moment_μB_per_formula_unit": 0.0, "formation_energy_with_spin_orbit_eV_per_atom": -0.412, "band_gap_with_spin_orbit_eV": 0.0, "states_at_fermi_level_with_spin_orbit_per_eV_per_atom": 0.63, "dimensions_of_bonding": 2, "is_polar": false, "nearest_neighbours_Å": {"V–Te": 2.64, "Pd–Te": 2.69}, "neighbours": {"Pd": "6 Te (4 at 2.69 and 2 at 2.71 Å) [PdTe₆ octahedron, angles 81 to 99°]", "V": "6 Te at 2.64 to 2.74 Å and 2 V at 3.31 Å [VTe₆ octahedron, angles 80 to 104°]", "Te1": "1 Pd at 2.71 Å and 2 V at 2.74 Å", "Te2": "3 V (1 at 2.64 and 2 at 2.71 Å)", "Te3": "2 Pd at 2.69 Å and 1 V at 2.73 Å"}, "shortest_distances_of_other_pairs_Å": {"Pd–Pd": 3.83}, "lowest_mixture_of_other_formulas": [{"formula": "VTe2", "space_group": "Pa-3", "share_of_atoms": 0.667, "formation_energy_eV_per_atom": -0.547, "structure_is_by_analogy": true}, {"formula": "PdTe2", "space_group": "P-3m1", "share_of_atoms": 0.333, "formation_energy_eV_per_atom": -0.349, "structure_is_from": "the Materials Project"}], "energy_above_that_mixture_meV_per_atom": 70}, "structure": {"cell": {"a": 13.954, "b": 3.832, "c": 8.969, "beta": 102.98}, "sites": [["Pd", "2a", 0, 0, 0], ["V", "4i", 0.3142, 0, 0.6375], ["Te", "4i", 0.0416, 0, 0.3099], ["Te", "4i", 0.3204, 0, 0.3452], ["Te", "4i", 0.361, 0, 0.9504]], "relaxed_in": "r²SCAN+rVV10", "before_relaxation": {"source": "a calculated one from the Alexandria database", "space_group": "C2/m", "cell": {"a": 14.254, "b": 3.672, "c": 9.031, "beta": 103.44}, "sites": [["Pd", "2a", 0, 0, 0], ["V", "4i", 0.3061, 0, 0.6266], ["Te", "4i", 0.0472, 0, 0.3107], ["Te", "4i", 0.3253, 0, 0.3424], ["Te", "4i", 0.3549, 0, 0.938]]}}, "notes_on_the_results": {"notes": ["Through its 6 Te, Pd shares edges with 2 Pd and 4 V. Through its 6 Te, V shares edges with 2 Pd and 4 V.", "The strongest bonds, judged by their lengths, form layers, and the shortest contact between those is Te–Te at 3.71 Å."]}, "run_times": {"relaxation_and_ground_state": ["The learned potential PET-OMat, first guess at the structure, which DFT may not use (9 atoms): 10 s on 4 vCPUs (AMD EPYC).", "r²SCAN+rVV10 single point (9 atoms, 60 k-points, spin-polarised): 16 s on 4 vCPUs (AMD EPYC).", "r²SCAN+rVV10 single point, 17 runs (light settings): from 7 s (9 atoms, 200 k-points) to 45 s (18 atoms, 120 k-points, spin-polarised) on 16 vCPUs (AMD EPYC), summing to 6.6 min.", "r²SCAN+rVV10 relaxation, 5 runs (spin-polarised): from 40 s (9 atoms, 200 k-points, 9 steps) to 88 s (18 atoms, 96 k-points, 8 steps) on 16 vCPUs (AMD EPYC), summing to 4.8 min.", "r²SCAN+rVV10 single point with band energies (18 atoms, 216 k-points, bands at 152 k-points, spin-polarised): 2.1 min on 16 vCPUs (AMD EPYC).", "r²SCAN+rVV10 single point with density of states (18 atoms, 48 k-points, 384-point k-mesh for the density of states, spin-polarised): 49 s on 16 vCPUs (AMD EPYC).", "r²SCAN+rVV10+SOC single point with density of states (18 atoms, 48 k-points, 384-point k-mesh for the density of states): 2.2 min on 16 vCPUs (AMD EPYC).", "Together these used 4.5 vCPU-hours."]}}